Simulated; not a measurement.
{"material": "A free film of tetragonal (P4₂/nmc) Hf0.5Zr0.5O2 with (101) faces, 5 layers of cations thick, in a 2×1 cell, at its crystal's own lattice, bare", "series": ["A free film of tetragonal (P4₂/nmc) Hf0.5Zr0.5O2 with (101) faces, 5 layers of cations thick, at its crystal's own lattice, bare. What changes is the cell, in which a larger one allows more reconstructions.", "A free film of a compound in the phase tetragonal (P4₂/nmc) with (101) faces, 5 layers of cations thick, in a 2×1 cell, at its crystal's own lattice, bare. What changes is the compound."], "method": "Plane-wave PAW DFT in VASP 6.6.1, with static nuclei and a 600 eV cutoff, on a neutral periodic film of Hf20Zr20O80 with 14 Å of vacuum and a dipole correction. It was cut from the crystal's r²SCAN+rVV10 structure (indexed on a cell of 3.580, 3.580 and 5.181 Å at 90.0°, 90.0° and 90.0°), with a face of 14.319 × 7.243 Å at 60.4°. Hf and Zr fill alternate planes, which cross the film. Energies are on a 1×1 k-mesh that is shifted off Γ. Levels are on a 1×2 one with Γ, which can miss a band's edge, and so are HSE06's energies, as differences from r²SCAN+rVV10's. One-shot HSE06 is HSE06's energy and levels on r²SCAN+rVV10's orbitals, without self-consistency. There is no vibrational energy, substrate or electrode. The learned potential PET-MAD, with an electrostatic term of ours, relaxed 824 arrangements of a face on 1 cut between the layers of cations, with the inside held, and then 14 whole films. With its steps, r²SCAN+rVV10 relaxed 2 structures, and this is the lowest that keeps the phase. The others ended +0.01 eV from it. No larger cell was searched, and no other phase unless the film fell into it. Every atom was free, with no symmetry. The other functionals' values are single points on that structure and on its crystal's. By our own marks, a film keeps its phase if at most a twentieth of its middle layers' bonds break, as few are new, and as vectors they lie within 0.3 Å of the crystal's on average, and keep 40% of the differences between their lengths. A bond that moves by over 1.2 Å counts as broken.", "known_errors": ["r²SCAN+rVV10's bare surface energies, as means over Wulff shapes, against 17 measured on oxides, nearly all by calorimetry on powders: 28% off on average (our mark is 25%), and 7 are too large in size; the changes between them are 79% off (mark 50%), and 37 of 49 go the right way. This missed our marks. The measurements disagree too: monoclinic ZrO2 has 3.45 J/m² by its heat of solution (Radha et al., 2009), and 1.93 by that of adsorbing water (Drazin and Castro, 2015).", "r²SCAN+rVV10's shifts of the outer atoms, against 18 from diffraction on TiO2, Al2O3, MgO and ZnO: 64% off on average (our mark is 40%), and 12 are too large in size; 16 of 18 have the right sign. This missed our marks.", "The crystals' ionisation energies in HSE06, one-shot or self-consistent, against 9 from photoemission on oxides and GaN: 7% off on average (our mark is 10%), and 3 are too large in size; the changes between them are 71% off (mark 50%), and 24 of 27 go the right way. This missed our marks.", "A search with twice the effort, from another seed, found a lower form, by over 0.02 J/m², in 0 of 40 bare films that keep their phase. The largest gain was 0.00 J/m², or 0% of their mean surface energy.", "The records give the forms so found, but a film with no such start may have missed as much.", "In PBEsol, Quantum ESPRESSO's energies for each area differ from VASP's by 1.1% on average, in 82 of our bare films.", "On average over the 306 of our bare Hf0.5Zr0.5O2 films that had both, one-shot HSE06 differs from self-consistent HSE06 by 0.2% in the energy for each area, +0.05 eV (+0.6%) in the ionisation energy and +0.13 eV (+2.4%) in the gap."], "doubts": ["Some of these results are doubtful; see the notes after them."], "thickness_at_the_crystal's_density_nm": 1.47, "r²SCAN+rVV10_phase": "Of the 128 bonds that its middle has as cut, it has broken 0, and it has made 0 new. As vectors they lie 0.04 Å from the crystal's, and have 90% of the differences between their lengths. The coordination there is 6.9. So it keeps its phase.", "energies": {"about": "The film's energy over that of its crystal, for the area of its two faces, so it's their mean.", "surface_energy_J_per_m2": {"r²SCAN+rVV10": 1.507, "r²SCAN": 1.275, "PBEsol": 1.216, "LDA": 1.442, "one-shot HSE06": 1.179, "spread_as_percent_of_the_main_value": 22}, "the_compound's_usual_phase": "monoclinic (P2₁/c)", "the_film's_energy_over_that_phase's_crystal_meV_per_cation": {"r²SCAN+rVV10": 518.8, "r²SCAN": 473.0, "PBEsol": 448.8, "LDA": 490.6, "one-shot HSE06": 457.6}, "its_own_crystal's_part_of_that_meV_per_cation": {"r²SCAN+rVV10": 94.9, "r²SCAN": 114.1, "PBEsol": 106.6, "LDA": 84.7, "one-shot HSE06": 125.9}}, "r²SCAN+rVV10_stress": {"about": "The film's stress beyond its crystal's, as the mean of its two faces. It's positive where a face would shrink, and x is along the cell's first axis.", "surface_stress_N_per_m": {"xx": 5.72, "yy": 4.9, "xy": 0.04}}, "levels_eV": {"the_top's_vacuum_over_the_bottom's": {"r²SCAN+rVV10": -0.02, "r²SCAN": -0.03, "PBEsol": -0.02, "LDA": -0.01}, "about_the_edges": "Against the vacuum beside each face. The film's own edges are its last filled and first empty levels, wherever in the film they lie. The crystal's edges are those of the bulk, placed by the mean potential at the middle layers' cations, so they leave out surface states and confinement.", "the_film's_own_edges": {"r²SCAN+rVV10": {"top": {"ionisation_energy": 7.13, "electron_affinity": 2.75}, "bottom": {"ionisation_energy": 7.15, "electron_affinity": 2.77}, "gap": 4.38}, "one-shot HSE06": {"top": {"ionisation_energy": 7.87, "electron_affinity": 2.24}, "bottom": {"ionisation_energy": 7.9, "electron_affinity": 2.26}, "gap": 5.63}}, "the_crystal's_edges": {"r²SCAN+rVV10": {"top": {"ionisation_energy": 7.63, "electron_affinity": 2.81}, "bottom": {"ionisation_energy": 7.65, "electron_affinity": 2.83}, "gap": 4.82}, "one-shot HSE06": {"top": {"ionisation_energy": 8.33, "electron_affinity": 2.3}, "bottom": {"ionisation_energy": 8.35, "electron_affinity": 2.32}, "gap": 6.03}}}, "r²SCAN+rVV10_structure": {"about": "Coordinations are Hoppe's effective ones, with their weighted bond lengths. An anion's charge is Bader's, with its hydrogens'. A face's anions are those down to 1.2 Å under its outer layer of cations.", "space_group_within_0.05_A": "Pm", "its_cut_leaves_two_like_faces": true, "the_crystal": {"coordination": 6.7, "bond_A": 2.15, "bader_charge_e": 2.68, "anions": ["16 O on 4 cations at 2.22 Å, -1.34 e"]}, "layers_of_cations_from_the_top": {"coordination": [6.1, 7.0, 6.9, 7.0, 6.1], "bond_A": [2.158, 2.156, 2.157, 2.156, 2.159], "bader_charge_e": [2.67, 2.69, 2.69, 2.69, 2.67]}, "spacings_between_them_A": [2.888, 2.936, 2.936, 2.894], "their_changes_from_the_crystal's_percent": [-2.0, -0.3, -0.3, -1.7], "each_face's_anions_and_any_foreign_ones_inside": {"top": ["8 O on 3 cations at 2.23 Å, -1.34 e", "8 O on 4 cations at 2.20 Å, -1.33 e"], "bottom": ["8 O on 3 cations at 2.23 Å, -1.34 e", "8 O on 4 cations at 2.20 Å, -1.34 e"]}, "cell_A": [[14.319, 0.0, 0.0], [3.58, 6.297, 0.0], [0.0, 0.0, 27.4]], "fractional_positions": {"O": "0.2230 0.6091 0.7445; 0.4730 0.6092 0.7445; 0.9731 0.6089 0.7445; 0.7228 0.6090 0.7444; 0.7341 0.0650 0.7375; 0.4840 0.0653 0.7375; 0.9840 0.0653 0.7375; 0.2340 0.0653 0.7375; 0.5541 0.2851 0.6896; 0.3041 0.2851 0.6896; 0.8041 0.2850 0.6896; 0.0541 0.2850 0.6895; 0.8194 0.7236 0.6810; 0.3194 0.7237 0.6810; 0.0693 0.7238 0.6810; 0.5693 0.7239 0.6810; 0.6396 0.9430 0.6387; 0.8895 0.9429 0.6387; 0.1396 0.9429 0.6387; 0.3895 0.9430 0.6387; 0.4033 0.3882 0.6301; 0.1533 0.3882 0.6301; 0.9033 0.3882 0.6301; 0.6533 0.3883 0.6301; 0.9725 0.6114 0.5853; 0.2225 0.6114 0.5852; 0.4725 0.6115 0.5852; 0.7225 0.6115 0.5852; 0.4878 0.0502 0.5754; 0.9877 0.0501 0.5754; 0.7378 0.0502 0.5754; 0.2377 0.0502 0.5753; 0.5569 0.2735 0.5317; 0.8070 0.2735 0.5317; 0.3070 0.2734 0.5317; 0.0569 0.2735 0.5317; 0.8221 0.7130 0.5220; 0.3221 0.7130 0.5220; 0.0720 0.7131 0.5220; 0.5720 0.7131 0.5220; 0.6405 0.9392 0.4786; 0.1405 0.9391 0.4786; 0.8904 0.9392 0.4786; 0.3904 0.9392 0.4786; 0.1566 0.3747 0.4678; 0.6566 0.3748 0.4678; 0.4067 0.3748 0.4678; 0.9066 0.3748 0.4678; 0.2258 0.5979 0.4243; 0.7258 0.5980 0.4243; 0.9759 0.5980 0.4243; 0.4759 0.5980 0.4242; 0.9899 0.0411 0.4153; 0.4899 0.0411 0.4153; 0.7399 0.0412 0.4153; 0.2399 0.0412 0.4153; 0.8089 0.2648 0.3701; 0.3089 0.2648 0.3701; 0.0588 0.2650 0.3701; 0.5588 0.2650 0.3701; 0.3241 0.7050 0.3612; 0.8241 0.7050 0.3612; 0.0743 0.7050 0.3611; 0.5742 0.7050 0.3611; 0.8942 0.9253 0.3190; 0.3941 0.9253 0.3189; 0.1442 0.9256 0.3189; 0.6442 0.9256 0.3189; 0.1580 0.3682 0.3101; 0.6580 0.3682 0.3100; 0.4079 0.3684 0.3100; 0.9079 0.3684 0.3100; 0.4773 0.5920 0.2625; 0.9773 0.5920 0.2625; 0.2271 0.5923 0.2624; 0.7271 0.5924 0.2624; 0.4913 0.0374 0.2556; 0.9913 0.0374 0.2556; 0.7416 0.0374 0.2555; 0.2416 0.0374 0.2555", "Zr": "0.6478 0.9103 0.7150; 0.8978 0.9101 0.7150; 0.1478 0.9102 0.7150; 0.3977 0.9103 0.7150; 0.5645 0.2437 0.6083; 0.3145 0.2437 0.6083; 0.8145 0.2436 0.6083; 0.0645 0.2436 0.6082; 0.2322 0.5725 0.5006; 0.7322 0.5725 0.5005; 0.9822 0.5725 0.5005; 0.4822 0.5725 0.5005; 0.9003 0.8997 0.3941; 0.4003 0.8997 0.3941; 0.1503 0.8997 0.3940; 0.6503 0.8997 0.3940; 0.5687 0.2241 0.2888; 0.0687 0.2241 0.2888; 0.3189 0.2233 0.2887; 0.8189 0.2232 0.2887", "Hf": "0.3941 0.4252 0.7101; 0.6440 0.4255 0.7101; 0.1440 0.4253 0.7101; 0.8941 0.4249 0.7101; 0.8126 0.7509 0.6061; 0.3126 0.7509 0.6061; 0.0626 0.7509 0.6060; 0.5626 0.7509 0.6060; 0.4807 0.0781 0.4995; 0.7307 0.0782 0.4995; 0.9807 0.0782 0.4995; 0.2307 0.0781 0.4995; 0.3986 0.4058 0.3917; 0.1487 0.4057 0.3917; 0.6487 0.4058 0.3917; 0.8986 0.4058 0.3917; 0.3157 0.7382 0.2857; 0.8157 0.7381 0.2857; 0.0658 0.7381 0.2857; 0.5658 0.7382 0.2857"}}, "notes_on_the_results": {"doubts": ["It isn't the lowest form, as in the face's smallest cell a film that we count as having left this phase lies 0.03 J/m² lower in r²SCAN+rVV10."]}, "run_times": ["a crystal's r²SCAN+rVV10 relaxation in VASP, with steps from PET-MAD, 2 runs (12 atoms): 246 to 255 s each on 16 vCPUs (AMD EPYC).", "a search of the faces with the learned potential PET-MAD, 4 runs (60 to 120 atoms): 301 to 1,743 s each on 16 vCPUs (AMD EPYC, Intel Xeon).", "a film's r²SCAN+rVV10 relaxation in VASP, with steps from PET-MAD, 6 runs (60 atoms): 713 to 1,944 s each on 16 vCPUs (AMD EPYC, Intel Xeon).", "a film's r²SCAN+rVV10 relaxation in VASP, with steps from PET-MAD, 3 runs (120 atoms): 1,290 to 2,315 s each on 32 vCPUs (AMD EPYC, Intel Xeon).", "relaxations with the learned potential PET-MAD (60 atoms): 79 s on 8 vCPUs (Intel Xeon).", "a film's single points in VASP, in r²SCAN+rVV10, r²SCAN, PBEsol and the LDA, with Bader's charges by critic2 (120 atoms): 1,727 s on 32 vCPUs (AMD EPYC).", "a film's one-shot HSE06 single point in VASP, after one in r²SCAN+rVV10 (120 atoms): 2,033 s on 32 vCPUs (AMD EPYC).", "a crystal's single points in VASP, in r²SCAN+rVV10, r²SCAN, PBEsol and the LDA, with Bader's charges by critic2 (24 atoms): 552 s on 8 vCPUs (Intel Xeon).", "a crystal's one-shot HSE06 single point in VASP, after one in r²SCAN+rVV10 (24 atoms): 238 s on 16 vCPUs (Intel Xeon).", "a crystal's single points in VASP, in r²SCAN+rVV10, r²SCAN, PBEsol and the LDA, with Bader's charges by critic2, 2 runs (12 atoms): 192 to 322 s each on 16 vCPUs (AMD EPYC).", "a crystal's one-shot HSE06 single point in VASP, after one in r²SCAN+rVV10, 2 runs (12 atoms): 203 to 210 s each on 8 vCPUs (AMD EPYC)."]}